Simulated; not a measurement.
{"fragment": "Mo((CH3)3CNH2)((CH3)3CN)(NH)", "formula": "MoC8H21N3", "face": "β-Mo₂N(001)", "about": "Part of a network of reactions for the thermal atomic layer deposition of Mo2N on itself. The slab was cut from the crystal at rev-vdW-DF2's lattice (a = 4.244, c = 7.987 Å), and is 10.3 Å thick, with its lowest 67% of atoms held and Mo and N outermost. In rev-vdW-DF2 it had the lowest surface energy of 12 endings with the film's own formula, of 8 low-index faces that aren't polar, each in its smallest cell. In rev-vdW-DF2's tests of this slab with Cl, CO and an adatom, a finer k-mesh than the energies' moved an energy of adsorption by up to 0.03 eV (1.3%), a wider cell (where the site was the same) by 0.01 eV (0.4%), and more held layers by 0.01 eV (0.6%), where the percentages are of those energies' mean size. In rev-vdW-DF2 3.5% of the bulk crystal's phonon modes are imaginary, down to 125i cm⁻¹, so it may distort, though this slab didn't. By that functional's static energies this ending would take up more N wherever the film is stable, so a lone fragment here binds to a face that would probably be partly covered. Vibrations are taken on a rigid slab, so by the reduced mass the stretch of a bond to one of its N, other than H's, can be a quarter or more too low. The film is taken to be this form of the crystal, though it may grow in another, or be amorphous.", "method": "Plane-wave PAW DFT. rev-vdW-DF2 made the structures and vibrations, from starts that learned potentials proposed, and r²SCAN+rVV10, optB88-vdW and RPBE are single points on those structures. optB88-vdW is close kin to rev-vdW-DF2, so their agreement shows little, and RPBE has no dispersion, so it binds large fragments too weakly. A star marks what is adsorbed. Each fragment is alone in its cell on a clean face, where a film that grows is crowded and rough. Energies are electronic, with no zero-point energy unless they say so. The slab is Mo108N54, with its lowest 108 atoms held, in a cell of 1.62 nm² by 30 Å, with a dipole correction. Its k-mesh is 2×2 shifted for structures and 2×2 shifted for energies, which are extrapolated from a Gaussian smearing of 0.2 eV. Each energy had a search for lower electronic states. rev-vdW-DF2's also tested for a magnet, and the other methods have spin only where it found one. Free molecules and solids were relaxed in rev-vdW-DF2 too, in cells and meshes of their own, and each method has one cutoff for them and the slab. Atoms count as bonded within 1.22 times the sum of their covalent radii plus 0.1 Å, and hollows of different stacking aren't told apart. Wavenumbers are with the slab held still, so by the reduced mass the stretch of a bond to one of its atoms is too low, by up to about half where that atom is much the lighter.", "search": "The learned potential PET-MAD relaxed 112 starts, which were made by docking it at random sites. It then tried 96 changes to the lowest. Another learned potential relaxed 144 more starts. DFT relaxed 5 of the proposed structures. Its state came from none of those searches' starts, but from a second search or a saddle's descent.", "known_errors": ["Against 9 binding energies of H, O and small molecules on Ru, Rh and Ir, derived from measurements, the mean absolute error was 0.33 eV (29% of the mean size) in rev-vdW-DF2, 0.49 (43%) in r²SCAN+rVV10, 0.33 (29%) in optB88-vdW and 0.29 (25%) in RPBE. In rev-vdW-DF2, all of them were too strong. RPBE's error is mostly that of NH₃ and two alkanes, which it binds too weakly or not at all. In rev-vdW-DF2, 7 differences between them of over 0.2 eV (0.61 on average) were 25% off, and 100% had the right sign. So rev-vdW-DF2 missed our pass mark (0.2 eV and 25%, with differences under 50% off and 85% right in sign). Trends between faces are barely tested. No measured case had a halogen, a precursor or a large ligand, or was on Mo or a compound.", "In all 26 whole reactions that were checked against tabulated enthalpies (of metal halides, carbonyls and RuO₄), all four methods put the way from the gaseous precursor to the film too far uphill, by a mean 1.6 to 1.9 eV a molecule (47% to 57% of the mean size). Their spread doesn't show this error, and how it's shared among the steps is unknown.", "A random 75 early fragments were searched again, about three times as hard and from another seed. In rev-vdW-DF2 that found a state over 0.1 eV lower (3% of a mean formation energy) in 6 of them, by at most 0.8 eV. The larger ones among them had had about 50 to 65 starts on PET-MAD, where later ones have 112."], "first_starts_that_became_something_else_on_PET-MAD": {"MoH((CH3)3CNH2)((CH3)3CN)N*": 1, "Mo((CH3)3CN)(NH)* + (CH3)3CNH2*": 1}, "formation_energy_eV": {"reaction": "Mo(solid) + 8 CH4(g) + 3 NH3(g) → Mo((CH3)3CNH2)((CH3)3CN)(NH)* + 10 H2(g)", "rev-vdW-DF2": 2.88, "r²SCAN+rVV10": 3.34, "optB88-vdW": 2.58, "RPBE": 6.99, "range": "4.41 eV, 112% of their mean size (0.76 eV without RPBE)", "signs": "agree"}, "in_rev-vdW-DF2": {"bonded": "Mo to 4 Mo; H to 1 Mo; N to 1 Mo (×2)", "bonds_to_the_slab_Å": {"Mo1–Mo(s)": [2.61, 2.77, 2.79, 2.83], "H21–Mo(s)": [2.1], "N31–Mo(s)": [2.1], "N32–Mo(s)": [2.01]}, "own_bonds_Å": {"C2–C6": 1.53, "C6–C7": 1.53, "C6–C11": 1.53, "Mo1–N15": 2.32, "C6–N15": 1.51, "C18–C22": 1.55, "C22–C23": 1.54, "C22–C27": 1.54, "Mo1–N31": 1.96, "C22–N31": 1.47, "Mo1–N32": 1.94}, "bader_charge_e": -0.66, "bader_charges_e": {"Mo1": 1.0, "C2": 0.01, "C6": 0.32, "C7": 0.02, "C11": 0.01, "N15": -0.98, "C18": -0.03, "C22": 0.39, "C23": 0.01, "C27": 0.02, "N31": -1.14, "N32": -1.18}, "work_function_eV": {"clean": 4.16, "with_it": 3.08}, "d_band_centre_of_the_bonded_atoms_when_clean_eV": -0.32, "largest_move_of_a_slab_atom_Å": 0.14, "wavenumbers_cm-1": "45 55 60 74 95 98 113 152 156 167 189 219 222 230 242 258 272 280 287 296 317 338 360 376 381 410 424 434 436 494 513 526 529 552 589 672 724 767 784 858 864 882 906 913 933 934 962 985 989 993 1008 1071 1104 1138 1173 1183 1187 1239 1267 1298 1306 1337 1349 1352 1378 1398 1417 1419 1421 1424 1429 1439 1446 1456 1458 1467 1498 1579 2687 2790 2920 2928 2932 2934 2953 2964 2992 2994 2997 3001 3009 3012 3013 3014 3018 3029 3347 3401 3430", "poses_and_their_eV_above_it_on_the_structures_mesh": [["Mo to 4 Mo; H to 1 Mo; N to 1 Mo (×2)", 0.0], ["Mo to 3 Mo; N to 1 Mo (×2)", 0.09], ["Mo to 4 Mo; N to 1 Mo (×2)", 0.11], ["Mo to 4 Mo; H to 1 Mo; N to 1 Mo (×2)", 0.11]], "structure_Å": "Mo1 0.00 0.00 1.60; C2 -1.85 -2.56 3.61; H3 -2.73 -1.96 3.91; H4 -1.77 -2.53 2.52; H5 -2.02 -3.59 3.94; C6 -0.57 -2.02 4.26; C7 -0.72 -2.03 5.79; H8 -1.58 -1.42 6.11; H9 0.19 -1.64 6.28; H10 -0.88 -3.05 6.16; C11 0.63 -2.87 3.85; H12 0.46 -3.92 4.12; H13 1.55 -2.53 4.34; H14 0.78 -2.81 2.75; N15 -0.34 -0.59 3.82; H16 0.41 -0.20 4.39; H17 -1.19 -0.06 4.06; C18 3.90 1.53 2.47; H19 3.27 2.42 2.29; H20 4.62 1.78 3.26; H21 4.53 1.25 1.59; C22 3.04 0.30 2.83; C23 3.93 -0.96 2.82; H24 4.48 -1.01 1.85; H25 4.70 -0.92 3.61; H26 3.33 -1.87 2.94; C27 2.56 0.53 4.28; H28 2.17 -0.40 4.72; H29 3.41 0.83 4.91; H30 1.81 1.33 4.31; N31 1.93 0.13 1.89; N32 -1.93 0.11 1.76; H33 -2.69 0.11 2.44; Mo(s) -2.14 0.11 -0.23; Mo(s) 2.10 0.12 -0.21; Mo(s) -0.04 2.12 -0.21; Mo(s) -0.01 -1.89 -0.20; Mo(s) 4.26 2.23 -0.25"}, "run_times": ["a search for a fragment's poses with the learned potential PET-MAD (195 atoms): 1,638 s on 16 vCPUs (Intel Xeon).", "relaxations with a learned potential, and not DFT (195 atoms): 63 s on one shared H100.", "rev-vdW-DF2 relaxation of a slab, 6 runs (162 to 195 atoms): 446 to 1,273 s each on 16 vCPUs (AMD EPYC, Intel Xeon).", "rev-vdW-DF2 single point on a slab, with a search for lower electronic states, 4 runs (162 to 195 atoms): 199 to 2,550 s each on 16 vCPUs (AMD EPYC, Intel Xeon).", "r²SCAN+rVV10 single point on a slab, with a search for lower electronic states, 2 runs (162 to 195 atoms): 519 to 611 s each on 16 vCPUs (Intel Xeon).", "optB88-vdW single point on a slab, with a search for lower electronic states, 2 runs (162 to 195 atoms): 121 to 154 s each on 16 vCPUs (AMD EPYC, Intel Xeon).", "RPBE single point on a slab, with a search for lower electronic states, 2 runs (162 to 195 atoms): 101 to 107 s each on 16 vCPUs (AMD EPYC, Intel Xeon).", "rev-vdW-DF2 force constants of an adsorbate by finite differences in the DFT code, 6 runs (195 atoms): 1,930 to 4,024 s each on 16 vCPUs (AMD EPYC, Intel Xeon)."]}